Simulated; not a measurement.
{"formula": "Ag2NiAlF7", "space_group": "Imma", "property": "relaxed structure and formation energy", "method": {"name": "r²SCAN+U (U = 2.4 eV on Ni)", "program": "dft", "known_error": "On oxides and halides with a U in our tests, it missed measured formation enthalpies by 0.03 eV per atom and volumes by 1% on average. Its competing phases and elements may have used any of our builds. Put on one zero, their energies agreed within 0.13 meV per atom in nine of ten, but about one magnetic run in fifty ended in another state."}, "notes": ["The hull is built from a list of measured and predicted phases of these elements, in the same method. Most of those were relaxed by a learned potential and then loosely by DFT, which in a few left the potential's cell as it was.", "The energies of the metals with a U, and of O₂, F₂ and Cl₂, each have a shift that is fitted to measured formation enthalpies.", "In our tests on fluorides of Cr and Co, the method favoured the metal's higher valence by about 0.2 eV per metal atom, which bears on the energy above the hull.", "A label such as Ag1 counts that element's sites, in the structure's order.", "The formation energy is relative to fcc Ag, Ni's fitted energy, fcc Al and F₂'s fitted energy.", "Our list of phases has no other structure of this formula, so none was compared.", "The relaxed crystal is itself among the listed phases, one from the Materials Project.", "In our tests on five chlorides and bromides, the gap in r²SCAN with a U was up to 1.5 eV too narrow. We have tested no fluoride, whose gap may be several eV too narrow.", "r²SCAN+U can choose the wrong magnetic order, or give one to a crystal that really has none."], "caution": "Some of these results are doubtful; see the notes after them.", "structure": {"cell": {"a": 7.191, "b": 10.039, "c": 7.599}, "sites": [["Ag", "4a", 0, 0, 0], ["Ag", "4c", 0.25, 0.25, 0.25], ["Ni", "4d", 0.25, 0.25, 0.75], ["Al", "4b", 0, 0, 0.5], ["F", "4e", 0, 0.25, 0.8633], ["F", "8h", 0, 0.0877, 0.2902], ["F", "16j", 0.1807, 0.111, 0.5733]], "relaxed_in": "r²SCAN+U (U = 2.4 eV on Ni)", "before_relaxation": {"source": "a calculated one from the Materials Project", "space_group": "Imma", "cell": {"a": 7.285, "b": 10.189, "c": 7.688}, "sites": [["Ag", "4a", 0, 0, 0], ["Ag", "4c", 0.25, 0.25, 0.25], ["Ni", "4d", 0.25, 0.25, 0.75], ["Al", "4b", 0, 0, 0.5], ["F", "4e", 0, 0.25, 0.8601], ["F", "8h", 0, 0.0842, 0.2888], ["F", "16j", 0.1791, 0.1121, 0.5719]]}}, "values": {"formation_energy_eV_per_atom": -2.489, "energy_above_hull_meV_per_atom": 1, "band_gap_eV": 2.36, "gap_is_direct": false, "least_direct_gap_eV": 2.4, "density_g_per_cm3": 5.26, "volume_Å3_per_atom": 12.47, "magnetic_order": "antiferromagnetic", "kind_of_order_is_decided_in_this_method": true, "net_moment_μB_per_formula_unit": 0.0, "dimensions_of_bonding": 3, "is_polar": false, "nearest_neighbours_Å": {"Al–F": 1.8, "Ni–F": 1.99, "Ag–F": 2.37}, "neighbours": {"Ag1": "8 F (2 at 2.37, 4 at 2.61 and 2 at 2.72 Å) [AgF₈ hexagonal bipyramid]", "Ag2": "8 F (4 at 2.45 and 4 at 2.87 Å)", "Ni": "6 F (2 at 1.99 and 4 at 2.00 Å) [NiF₆ octahedron, angles 86 to 94°]", "Al": "6 F (4 at 1.80 and 2 at 1.82 Å) [AlF₆ octahedron]", "F1": "2 Ni at 1.99 Å (129° apart) and 2 Ag at 2.72 Å", "F2": "1 Al at 1.82 Å and 3 Ag (1 at 2.37 and 2 at 2.45 Å)", "F3": "1 Al at 1.80 Å, 1 Ni at 2.00 Å (Al–F–Ni 145°) and 2 Ag at 2.61 and 2.87 Å"}, "shortest_distances_of_other_pairs_Å": {"Ag–Ag": 3.6, "Ag–Al": 3.6, "Ni–Ni": 3.6, "Ag–Ni": 3.62, "Ni–Al": 3.62}, "lowest_mixture_of_other_formulas": [{"formula": "Ag2AlF5", "space_group": "Immm", "share_of_atoms": 0.727, "formation_energy_eV_per_atom": -2.558, "structure_is_from": "Alexandria"}, {"formula": "NiF2", "space_group": "P4_2/mnm", "share_of_atoms": 0.273, "formation_energy_eV_per_atom": -2.309, "structure_is_from": "the Materials Project"}], "energy_above_that_mixture_meV_per_atom": 1}, "measured": ["Measured: saturation moment per atom 0.00755 μB (spontaneous moment, extrapolated to 0 K, magnetisation)."], "notes_on_the_results": {"notes": ["A learned potential took the relaxation's first steps, and DFT finished it. Its relaxation looked for no distortion of lower symmetry, except any that an order of spins or orbitals brings. A separate calculation of its harmonic phonons, in the same method, gave an imaginary mode. That may mean that the crystal would distort at 0 K, but in a metal or a magnet it can also be only an error of that calculation. These values are for the structure as given.", "Through its 8 F, Ag1 shares edges with 4 Ag, 4 Ni and 2 Al, and corners with 2 Ag and 2 Al. Through its 8 F, Ag2 shares edges with 6 Ag, 2 Ni and 4 Al. Through its 6 F, Ni shares edges with 6 Ag, and corners with 2 Ni (Ni–F–Ni 129°) and 4 Al. Through its 6 F, Al shares edges with 6 Ag, and corners with 2 Ag and 4 Ni.", "Occupations of the d shells' natural orbitals, out of 1 for each spin, with U = 2.4 eV on Ni: Ni, majority 1.00 × 5 and minority 1.00 × 3, 0.11, 0.09.", "The band gap is indirect, from the zone-boundary point k = (0.5, 0, 0.5) to Γ. The least direct gap lies at Γ. Here k is in the reciprocal axes of the conventional cell."]}, "run_times": {"relaxation_and_ground_state": ["The learned potential PET-OMat, first guess at the structure, which DFT may not use (22 atoms): 13 s on 4 vCPUs (Intel Xeon).", "r²SCAN+U single point, 5 runs (22 atoms): from 12 s (3×3×3 k-mesh, spin-polarised, light settings) to 29 s (3×3×3 k-mesh, light settings) on 4 vCPUs (AMD EPYC), summing to 95 s.", "r²SCAN+U single point, 8 runs (spin-polarised): from 13 s (44 atoms, 16 k-points, light settings) to 57 s (88 atoms, 8 k-points, light settings) on 16 vCPUs (AMD EPYC), summing to 3.0 min.", "r²SCAN+U relaxation (22 atoms, 45 k-points, spin-polarised, 5 steps): 22 s on 16 vCPUs (AMD EPYC).", "r²SCAN+U single point with band energies, 2 runs (22 atoms, 144 k-points, spin-polarised): 25 s (bands at 15 k-points) and 34 s (bands at 78 k-points) on 16 vCPUs (AMD EPYC).", "Together these used 76 vCPU-minutes."]}}